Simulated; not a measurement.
{"formula": "La3Rh2Al9", "space_group": "Immm", "property": "relaxed structure and formation energy", "method": {"name": "r²SCAN", "program": "dft", "known_error": "On alloys and other crystals with few anions or none in our tests, it missed measured formation enthalpies by 0.05 eV per atom and volumes by 1.5% on average. Its competing phases and elements may have used any of our builds. Put on one zero, their energies agreed within 0.13 meV per atom in nine of ten, but about one magnetic run in fifty ended in another state."}, "notes": ["The hull is built from a list of measured and predicted phases of these elements, in the same method. Most of those were relaxed by a learned potential and then loosely by DFT, which in a few left the potential's cell as it was.", "In our tests the cohesive energies of 22 transition metals missed by 0.4 eV per atom on average, and a compound carries its elements' errors in proportion.", "The states at the Fermi level are averaged over about 0.1 eV.", "A label such as La1 counts that element's sites, in the structure's order.", "The formation energy is relative to double hcp La, fcc Rh and fcc Al.", "Our list of phases has no other structure of this formula, so none was compared."], "structure": {"cell": {"a": 4.416, "b": 9.914, "c": 12.785}, "sites": [["La", "2a", 0, 0, 0], ["La", "4i", 0, 0, 0.2999], ["Rh", "4h", 0, 0.1906, 0.5], ["Al", "2d", 0.5, 0, 0.5], ["Al", "8l", 0, 0.2821, 0.1224], ["Al", "8l", 0, 0.3559, 0.3459]], "relaxed_in": "r²SCAN", "before_relaxation": {"source": "a calculated one from the Alexandria database", "space_group": "Immm", "cell": {"a": 4.427, "b": 9.906, "c": 12.818}, "sites": [["La", "2a", 0, 0, 0], ["La", "4i", 0, 0, 0.2999], ["Rh", "4h", 0, 0.1889, 0.5], ["Al", "2d", 0.5, 0, 0.5], ["Al", "8l", 0, 0.2823, 0.1248], ["Al", "8l", 0, 0.3574, 0.3458]]}}, "values": {"formation_energy_eV_per_atom": -0.656, "energy_above_hull_meV_per_atom": 77, "cohesive_energy_eV_per_atom": 4.58, "band_gap_eV": 0.0, "states_at_fermi_level_per_eV_per_atom": 0.4, "unenhanced_sommerfeld_coefficient_mJ_per_K2_per_mol_of_atoms": 0.94, "density_g_per_cm3": 5.13, "volume_Å3_per_atom": 19.99, "magnetic_order": "none", "dimensions_of_bonding": 3, "is_polar": false, "nearest_neighbours_Å": {"Rh–Al": 2.56, "Al–Al": 2.63, "La–Rh": 3.18, "La–Al": 3.2}, "neighbours": {"La1": "12 Al (4 at 3.20 and 8 at 3.29 Å), 4 Rh at 3.78 Å and 2 La at 3.83 Å", "La2": "2 Rh at 3.18 Å, 14 Al at 3.22 to 3.60 Å and 1 La at 3.83 Å", "Rh": "8 Al (2 at 2.56, 4 at 2.72 and 2 at 2.91 Å) and 2 La at 3.18 Å", "Al1": "4 Al at 2.67 Å, 4 Rh at 2.91 Å and 4 La at 3.38 Å", "Al2": "5 Al at 2.63 to 3.13 Å, 2 Rh at 2.72 Å and 4 La (1 at 3.20, 2 at 3.24 and 1 at 3.60 Å)", "Al3": "1 Rh at 2.56 Å, 4 Al (2 at 2.63, 1 at 2.86 and 1 at 2.95 Å) and 5 La (2 at 3.22, 2 at 3.29 and 1 at 3.58 Å)"}, "shortest_distances_of_other_pairs_Å": {"Rh–Rh": 3.78}, "lowest_mixture_of_other_formulas": [{"formula": "La2Rh3Al9", "space_group": "Cmcm", "share_of_atoms": 0.6, "formation_energy_eV_per_atom": -0.833, "structure_is_from": "the Materials Project"}, {"formula": "LaAl2", "space_group": "Fd-3m", "share_of_atoms": 0.343, "formation_energy_eV_per_atom": -0.541, "structure_is_from": "the Materials Project"}, {"formula": "LaRhAl2", "space_group": "Cmcm", "share_of_atoms": 0.057, "formation_energy_eV_per_atom": -0.837, "structure_is_by_analogy": true}], "energy_above_that_mixture_meV_per_atom": 77}, "notes_on_the_results": {"notes": ["DFT reaches this structure both by itself and after a learned potential has taken the relaxation's first steps. No distortion of lower symmetry was looked for, except any that an order of spins or orbitals brings, so the crystal may be unstable against one.", "No lower state came from starting with parallel or opposed spins."]}, "run_times": {"relaxation_and_ground_state": ["The learned potential PET-MAD, first guess at the structure, which DFT may not use (14 atoms): 21 s on 4 vCPUs (Intel Xeon).", "r²SCAN single point, 6 runs (14 atoms): from 10 s (135 k-points, light settings) to 18 s (144 k-points, light settings) on 4 vCPUs (Intel Xeon), summing to 86 s.", "r²SCAN single point, 9 runs: from 5 s (14 atoms, 324 k-points) to 37 s (28 atoms, 72 k-points, spin-polarised, light settings) on 16 vCPUs, summing to 1.9 min.", "r²SCAN relaxation, 2 runs (14 atoms): 7 s (72 k-points, 4 steps) and 13 s (135 k-points, 8 steps) on 16 vCPUs.", "r²SCAN single point with band energies (14 atoms, 160 k-points, bands at 135 k-points): 7 s on 16 vCPUs (AMD EPYC).", "Together these used 46 vCPU-minutes."]}}